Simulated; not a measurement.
{"formula": "C34H24Cl2O6", "space_group": "P-1", "property": "effective masses", "method": {"name": "r²SCAN+rVV10 without spin–orbit coupling or phonons, as the bare bands' conductivity masses, averaged over each edge's carriers at 300 K", "program": "The DFT code and BoltzTraP2 26.3.1"}, "notes": ["A carrier's mass is the harmonic mean over directions.", "The distance to the next band is the least at one k-point, among the states within 0.1 eV of the edge.", "Values are capped at 50 mₑ. A heavier mass is only rough, and the interpolation's noise can make it far too light.", "Coordinates of k are in the reciprocal axes of the conventional cell.", "The remaining notes are on the crystal's structure and ground state.", "In a crystal of molecules, the gap in r²SCAN+rVV10 was typically 35 to 45% narrower than by G₀W₀ in our tests."], "structure": {"cell": {"a": 5.165, "b": 9.082, "c": 13.818, "alpha": 88.14, "beta": 82.14, "gamma": 88.83}, "sites": [["C", "2i", 0.0185, 0.2038, 0.3916], ["C", "2i", 0.0406, 0.1495, 0.2922], ["C", "2i", 0.0371, 0.6934, 0.4181], ["C", "2i", 0.1475, 0.1971, 0.5519], ["C", "2i", 0.1455, 0.0044, 0.9812], ["C", "2i", 0.1429, 0.7826, 0.7673], ["C", "2i", 0.1607, 0.684, 0.5788], ["C", "2i", 0.1762, 0.1451, 0.4584], ["C", "2i", 0.1917, 0.6335, 0.4837], ["C", "2i", 0.2069, 0.972, 0.8742], ["C", "2i", 0.2297, 0.612, 0.1041], ["C", "2i", 0.2466, 0.4619, 0.0866], ["C", "2i", 0.302, 0.667, 0.7343], ["C", "2i", 0.3664, 0.6696, 0.1739], ["C", "2i", 0.3998, 0.3688, 0.1375], ["C", "2i", 0.4637, 0.5745, 0.7916], ["C", "2i", 0.4826, 0.4233, 0.774], ["H", "2i", 0.0595, 0.6561, 0.3437], ["H", "2i", 0.0964, 0.0459, 0.8304], ["H", "2i", 0.1118, 0.6841, 0.063], ["H", "2i", 0.1394, 0.416, 0.0329], ["H", "2i", 0.2152, 0.1152, 0.9914], ["H", "2i", 0.2565, 0.9288, 0.0241], ["H", "2i", 0.3157, 0.0586, 0.4353], ["H", "2i", 0.3335, 0.5472, 0.4619], ["H", "2i", 0.353, 0.7864, 0.1891], ["H", "2i", 0.4156, 0.9811, 0.8477], ["H", "2i", 0.3776, 0.3784, 0.7195], ["H", "2i", 0.4071, 0.2519, 0.1245], ["O", "2i", 0.1315, 0.8214, 0.8618], ["O", "2i", 0.2056, 0.0558, 0.2612], ["O", "2i", 0.3098, 0.6178, 0.6419], ["Cl", "2i", 0.3422, 0.1232, 0.6346]], "relaxed_in": "r²SCAN+rVV10", "starting_structure": "a measured one from the Crystallography Open Database"}, "values": {"electron_mass_mₑ": 5.8, "electron_masses_by_direction_mₑ": {"at 2° from [1−11]": 2.1, "at 20° from [1−1−1]": 38, "at 22° from [110]": "over 50"}, "electron_density_of_states_mass_mₑ": 8.7, "effective_density_of_conduction_states_at_300_K_per_cm3": 6.4e+20, "conduction_bottom_at": "zone-boundary point k = (0, 0.5, 0.5)", "distance_to_the_next_conduction_band_eV": 0.01, "hole_mass_mₑ": 4.5, "hole_masses_by_direction_mₑ": {"at 17° from a": 2.3, "at 6° from [11−1]": 5.0, "at 27° from [011]": 26}, "hole_density_of_states_mass_mₑ": 4.6, "effective_density_of_valence_states_at_300_K_per_cm3": 2.5e+20, "valence_top_at": "zone-boundary point k = (0.5, 0.5, 0.5)", "distance_to_the_next_valence_band_eV": 0.02}, "ground_state": {"method": "r²SCAN+rVV10", "program": "dft", "energy_above_hull_meV_per_atom": 249, "magnetic_order": "none"}, "notes_on_the_results": {"notes": ["Electrons, whose edge lies at the zone-boundary point k = (0, 0.5, 0.5): 2.13 mₑ at 2° from [1−11], 37.5 at 20° from [1−1−1] and 58 at 22° from [110], with a harmonic mean of 5.85. Their density-of-states mass, with all bands and valleys, is 8.65 mₑ. At the edge's own wavevector, the next band lies 0.21 eV higher. Among the states within 0.1 eV of the edge, that vertical distance falls to about 0.01 eV.", "The remaining notes are on the crystal's structure and ground state.", "Its volume ends 6% smaller than in the measured structure from which it began. The calculation leaves out thermal and zero-point expansion."], "on_the_method": {"known_error": "We have no test on crystals of molecules or on bands as narrow as its electrons' and holes', whose masses depend strongly on the functional, and whose real carriers often hop as small polarons."}}, "run_times": {"this_property": ["r²SCAN+rVV10 single point with band energies, 5 runs (66 atoms, 16 k-points): from 36 s to 79 s (both of those: bands at 320 k-points) on 16 vCPUs, summing to 4.3 min.", "BoltzTraP2, band interpolation and Boltzmann transport (66 atoms, 5 bands, 391 irreducible k-points): 4 s on 4 vCPUs (Intel Xeon).", "Together these used 69 vCPU-minutes."]}}